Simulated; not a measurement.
{"formula": "Zr3PtP", "space_group": "Cmcm", "property": "electric field gradients and quadrupole couplings", "method": {"name": "r²SCAN", "program": "dft", "known_error": "In our tests on 74 crystals, 83 quadrupole couplings of various elements lay typically 10% from the measured ones, and within 25% four times in five, though small ones can be far off."}, "notes": ["The gradients are for atoms at rest. Vzz is the tensor's principal value of largest size. A coupling is the size of eQVzz/h, for the isotope's tabulated quadrupole moment Q (Stone, IAEA, INDC(NDS)-0833, 2021). A site's number counts its element's sites in the structure's order.", "Spin–orbit coupling is left out, which can move the gradients at and beside Pt. In our tests it moved some heavy elements' by next to nothing, and Bi's in Bi₂Se₃ by over half."], "caution": "Some of these results are doubtful; see the notes after them.", "structure": {"cell": {"a": 3.605, "b": 11.742, "c": 9.564}, "sites": [["Zr", "4c", 0, 0.0719, 0.25], ["Zr", "8f", 0, 0.3547, 0.0702], ["Pt", "4c", 0, 0.7482, 0.25], ["P", "4a", 0, 0, 0]], "relaxed_in": "r²SCAN", "starting_structure": "a calculated one from the Open Quantum Materials Database"}, "values": {"sites": {"Zr1": {"Vzz_1e21_V_per_m2": -6.04, "asymmetry": 0.66, "Vzz_axis": "along c", "isotope": "91Zr", "quadrupole_coupling_size_MHz": 25.7, "highest_NQR_line_MHz": 7.19}, "Zr2": {"Vzz_1e21_V_per_m2": 5.39, "asymmetry": 0.23, "Vzz_axis": "at 79° to its shortest bond (to P)", "isotope": "91Zr", "quadrupole_coupling_size_MHz": 23.0, "highest_NQR_line_MHz": 6.81}, "Pt": {"Vzz_1e21_V_per_m2": null}, "P": {"Vzz_1e21_V_per_m2": -0.75, "asymmetry": 0.19}}}, "ground_state": {"method": "r²SCAN", "program": "dft", "energy_above_hull_meV_per_atom": 83, "magnetic_order": "none"}, "notes_on_the_results": {"notes": ["In 10²¹ V/m², Vzz comes out as −24.8 (asymmetry 0.77) at Pt. That isn't given as a value, since it's what is left of large parts that cancel, on which our codes have disagreed.", "At P, a coarser mesh of k-points may change the gradient by up to a quarter, or by 0.04 × 10²¹ V/m² where it is small."]}, "run_times": {"this_property": ["r²SCAN single point with electric field gradients, 2 runs (10 atoms): 8 s (960 k-points) and 53 s (2,160 k-points) on 16 vCPUs."]}}